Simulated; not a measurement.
{"formula": "CaMg30ZnO32", "space_group": "P4/mmm", "property": "orbital make-up of the electronic states", "method": {"name": "r²SCAN, with Löwdin's projections of the states", "program": "our DFT code", "known_error": "In our tests on 61 crystals, our DFT code and VASP agreed within 0.05 eV on a centre and 1 point on a share nine times in ten, but another choice of orbitals often changes a share by 10 to 60% of itself, and typically moves a centre by 0.1 eV, or by 0.3 for an early metal's d and 0.7 for a metal's p."}, "notes": ["Our DFT code projects the states on free atoms' orbitals, made orthogonal by Löwdin's method, and our own script averages over energy, so counts and shares are approximate.", "A shell's centre is the mean energy of the middle 80% of its filled states, over all its element's atoms, and its marks are the means around their 10% and 90% points. Its count includes its share of the bonds, so a formally empty shell has one too.", "What a shell has below the lowest energy that is counted, as in the 2s bands of N, O and F, is left out, so its count can be short.", "In our tests against measurement (in arXiv:1505.05245 and arXiv:2007.11150), r²SCAN put the d states of Zn and Cd 1.6 to 3.2 eV too high.", "Energies are from the valence-band top, and states are counted down to −12 eV, or −17 for Zn 3d. A shell may have gaps between its marks, so its centre is a mean and needn't be a level. Weight in a distant band can pull a mark far out, and the centre too.", "The shares of the highest filled and the lowest empty state are means over any states that are degenerate with them. Those within 0.3 eV can differ, since a flatter band nearby can outweigh that state.", "The empty d shell of Ca is projected on for the shares, and not for the counts.", "The d shell of Ca is wide enough to take in part of the neighbours' states, so its weight in the filled states can be too high.", "The remaining notes are on the crystal's structure and ground state.", "The gap in r²SCAN is typically 20 to 30% too narrow, by our tests."], "caution": "Some of these results are doubtful; see the notes after them.", "values": {"filled_shells": {"Zn 3d": {"electrons_per_atom": 9.9, "centre_eV": -4.29, "lower_mark_eV": -5.0, "upper_mark_eV": -1.8}, "O 2p": {"electrons_per_atom": 5.5, "centre_eV": -2.28, "lower_mark_eV": -4.3, "upper_mark_eV": -1.0}}, "shares_within_0.3_eV_of_the_valence_band_top_percent": {"O 2p": 77, "Zn 3d": 19, "Ca 3d": 1, "the rest": 3}, "shares_within_0.3_eV_of_the_conduction_band_bottom_percent": {"O 2p": 4, "the rest": 96}, "shares_of_the_highest_filled_state_percent": {"O 2p": 79, "Zn 3d": 19, "the rest": 3}, "shares_of_the_lowest_empty_state_percent": {"O 2p": 1, "the rest": 99}}, "structure": {"cell": {"a": 8.467, "c": 8.448}, "sites": [["Ca", "1a", 0, 0, 0], ["Mg", "1c", 0.5, 0.5, 0], ["Mg", "1d", 0.5, 0.5, 0.5], ["Mg", "2e", 0, 0.5, 0.5], ["Mg", "2f", 0, 0.5, 0], ["Mg", "4j", 0.253, 0.253, 0], ["Mg", "4k", 0.2502, 0.2502, 0.5], ["Mg", "8s", 0.2535, 0, 0.2533], ["Mg", "8t", 0.2503, 0.5, 0.2504], ["Zn", "1b", 0, 0, 0.5], ["O", "2g", 0, 0, 0.2619], ["O", "2h", 0.5, 0.5, 0.2504], ["O", "4i", 0, 0.5, 0.2516], ["O", "4l", 0.2624, 0, 0], ["O", "4m", 0.2563, 0, 0.5], ["O", "4n", 0.2522, 0.5, 0], ["O", "4o", 0.251, 0.5, 0.5], ["O", "8r", 0.2497, 0.2497, 0.2501]], "relaxed_in": "r²SCAN", "starting_structure": "a calculated one from the Materials Project"}, "ground_state": {"method": "r²SCAN", "program": "our DFT code", "energy_above_hull_meV_per_atom": 19, "magnetic_order": "none"}, "notes_on_the_results": {"notes": ["The rest of the states lies in shells that aren't named, such as most elements' outer s, or in no orbital, as between the atoms. At the conduction-band bottom it is so large that the named shells are a poor description. Most metals' empty p shells aren't projected on, so their neighbours' counts and shares take in part of that weight."]}, "run_times": {"this_property": ["Our DFT code, r²SCAN single point with density of states, 2 runs (64 atoms, 3×3×3 k-mesh, 7×7×7 k-mesh for the density of states): 99 s to 2.0 min each on 16 vCPUs (Intel Xeon).", "Of these, the runs added for the analysis of the shells (methods run: r²SCAN) used 32 vCPU-minutes.", "Of these, the runs added for the analysis of the band edges (methods run: r²SCAN) used 26 vCPU-minutes.", "A calculation may also rest on runs that weren't added for it."]}}